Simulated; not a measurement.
{"formula": "La3Sb2S", "space_group": "Immm", "property": "Mössbauer parameters", "of": {"nucleus": "121Sb"}, "method": {"name": "r²SCAN+rVV10", "program": "dft", "known_error": "In our tests its isomer shifts missed 16 measured ones by 0.5 mm/s on average, and its quadrupole couplings missed 83 measured ones of various elements, three of them Sb's, by 10% in the median."}, "notes": ["The parameters are for atoms at rest. Velocities are for the γ ray of 37.13 keV. The coupling is eQVzz, for the ground level's tabulated quadrupole moment Q of −543 mb (Stone, IAEA, INDC(NDS)-0833, 2021).", "The isomer shift is against InSb, from the density at the nucleus by a straight line that is fitted to the measured shifts of 16 sites. In our tests that line put InSb itself at +0.47 mm/s, and not at zero. How well it ranks similar crystals hasn't been tested.", "Spin–orbit coupling is left out, which can move the gradients at and beside Sb. In our tests it moved some heavy elements' by next to nothing, and Bi's in Bi₂Se₃ by over half.", "Where the asymmetry is near 1, the signs and Vzz's axis say little."], "caution": "Some of these results are doubtful; see the notes after them.", "values": {"sites": {"Sb": {"isomer_shift_mm_per_s": 1.08, "quadrupole_coupling_mm_per_s": 0.34, "Vzz_1e21_V_per_m2": -0.77, "asymmetry": 0.88, "Vzz_axis": "along a"}}}, "structure": {"cell": {"a": 4.464, "b": 6.354, "c": 13.378}, "sites": [["La", "2a", 0, 0, 0], ["La", "4i", 0, 0, 0.3438], ["Sb", "4j", 0.5, 0, 0.1704], ["S", "2d", 0.5, 0, 0.5]], "relaxed_in": "r²SCAN+rVV10", "starting_structure": "a guess, made by putting other elements into a known structure and scaling its cell"}, "ground_state": {"method": "r²SCAN+rVV10", "program": "dft", "energy_above_hull_meV_per_atom": 37, "magnetic_order": "none"}, "notes_on_the_results": {"notes": ["At Sb, a coarser mesh of k-points changes the quadrupole coupling by 0.02 mm/s.", "By Löwdin's projections, Sb's valence shell holds 1.52 s and 3.87 p electrons, of which the p orbital along the axis of Vzz holds 1.29 electrons, and the two across it 1.29 each on average. These counts move charge from anions to cations, so they compare only between sites with like neighbours, and to about 0.03 electron. In our tests an imbalance of under 0.2 electron followed the gradient poorly. In a few test crystals an s electron was worth about −19 mm/s of shift, and a p electron +1."]}, "run_times": {"this_property": ["r²SCAN+rVV10 single point with electric field gradients, 2 runs (6 atoms): 7 s (960 k-points) and 30 s (1,944 k-points) on 16 vCPUs.", "r²SCAN+rVV10 single point (6 atoms, 480 k-points): 26 s on 4 vCPUs (AMD EPYC).", "Together these used 12 vCPU-minutes."]}}